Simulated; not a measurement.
{"formula": "Cr2CoRh", "space_group": "I4/mmm", "property": "relaxed structure and formation energy", "method": {"name": "r²SCAN", "program": "dft", "known_error": "On magnetic metals in our tests, it missed measured formation enthalpies by 0.08 eV per atom and volumes by 2% on average. Its competing phases and elements may have used any of our builds. Put on one zero, their energies agreed within 0.13 meV per atom in nine of ten, but about one magnetic run in fifty ended in another state."}, "notes": ["A learned potential took the relaxation's first steps, and DFT finished it. No distortion of lower symmetry was looked for, except any that an order of spins or orbitals brings, so the crystal may be unstable against one.", "The hull is built from a list of measured and predicted phases of these elements, in the same method. Most of those were relaxed by a learned potential and then loosely by DFT, which in a few left the potential's cell as it was.", "In our tests the cohesive energies of 22 transition metals missed by 0.4 eV per atom on average, and a compound carries its elements' errors in proportion.", "The states at the Fermi level are averaged over about 0.1 eV.", "The formation energy is relative to antiferromagnetic bcc Cr, ferromagnetic fcc Co (lower in r²SCAN than its usual form) and fcc Rh.", "Our list of phases has no other structure of this formula, so none was compared.", "r²SCAN puts the magnetic metals Cr, Fe and Co too low in energy beside many of their compounds, so one that has been made can seem unstable, most of all where that element is among its competing phases. In our tests, the formation energies of CoSb, Co₂P, Zr₂Co, HfCo₂, FeGe, FeSi and Cr₃Si lay about 0.1 to 0.2 eV per atom above measured ones, but those of Pt's alloys with Cr or Fe (CrPt₃, FePt, FePt₃ and Fe₃Pt) lay about as far below.", "r²SCAN can give a metal moments that are too large, or that the real one lacks, and can choose the wrong order.", "r²SCAN's large moments on Cr made several metals' volumes over 5% too large in our tests."], "caution": "Some of these results are doubtful; see the notes after them.", "values": {"formation_energy_eV_per_atom": 0.038, "energy_above_hull_meV_per_atom": 113, "cohesive_energy_eV_per_atom": 4.25, "band_gap_eV": 0.0, "states_at_fermi_level_per_eV_per_atom": 0.86, "unenhanced_sommerfeld_coefficient_mJ_per_K2_per_mol_of_atoms": 2.02, "density_g_per_cm3": 8.55, "volume_Å3_per_atom": 12.91, "magnetic_order": "antiferromagnetic", "kind_of_order_is_decided_in_this_method": true, "net_moment_μB_per_formula_unit": 0.0, "dimensions_of_bonding": 3, "is_polar": false, "nearest_neighbours_Å": {"Co–Rh": 2.59, "Cr–Cr": 2.59}, "neighbours": {"Cr": "4 Cr at 2.59 Å, 4 Co at 2.66 Å and 4 Rh at 2.66 Å [cuboctahedron]", "Co": "4 Rh at 2.59 Å and 8 Cr at 2.66 Å [cuboctahedron]", "Rh": "4 Co at 2.59 Å and 8 Cr at 2.66 Å [cuboctahedron]"}, "shortest_distances_of_other_pairs_Å": {"Co–Co": 3.66, "Rh–Rh": 3.66}, "lowest_mixture_of_other_formulas": [{"formula": "CrRh", "space_group": "P4/mmm", "share_of_atoms": 0.5, "formation_energy_eV_per_atom": -0.15, "structure_is_by_analogy": true}, {"formula": "Co", "share_of_atoms": 0.25}, {"formula": "Cr", "share_of_atoms": 0.25}], "energy_above_that_mixture_meV_per_atom": 113}, "structure": {"cell": {"a": 3.665, "c": 7.692}, "sites": [["Cr", "4d", 0, 0.5, 0.25], ["Co", "2a", 0, 0, 0], ["Rh", "2b", 0, 0, 0.5]], "relaxed_in": "r²SCAN", "before_relaxation": {"source": "a calculated one from the Alexandria database", "space_group": "I4/mmm", "cell": {"a": 3.613, "c": 7.313}, "sites": [["Cr", "4d", 0, 0.5, 0.25], ["Co", "2a", 0, 0, 0], ["Rh", "2b", 0, 0, 0.5]]}}, "notes_on_the_results": {"notes": ["In its magnetic order, a distortion strains the crystal by up to 0.8%, which is averaged out in the structure that is given."]}, "run_times": {"relaxation_and_ground_state": ["The learned potential PET-OMat, first guess at the structure, which DFT may not use (4 atoms): 9 s on 4 vCPUs (AMD EPYC).", "r²SCAN single point, 22 runs: from 6 s (4 atoms, 800 k-points, light settings) to 61 s (8 atoms, 432 k-points, spin-polarised, light settings) on 4 vCPUs (Intel Xeon), summing to 8.2 min.", "r²SCAN single point, 5 runs (8 atoms, spin-polarised): from 13 s to 21 s (both of those: 500 k-points, light settings) on 16 vCPUs (Intel Xeon), summing to 88 s.", "r²SCAN relaxation (4 atoms, 864 k-points, spin-polarised, 5 steps): 62 s on 4 vCPUs (Intel Xeon).", "r²SCAN relaxation, 7 runs (spin-polarised): from 12 s (8 atoms, 880 k-points, 4 steps) to 30 s (8 atoms, 880 k-points, 5 steps) on 16 vCPUs, summing to 2.5 min.", "r²SCAN single point with band energies (8 atoms, 880 k-points, bands at 373 k-points, spin-polarised): 32 s on 16 vCPUs (Intel Xeon).", "Together these used 1.8 vCPU-hours."]}}